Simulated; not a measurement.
{"formula": "Y6SbAs2S3", "space_group": "C2/m", "property": "Bader charges", "method": {"name": "r²SCAN, with Bader's analysis of the density", "program": "our DFT code", "known_error": "In our tests on over 100 crystals, our DFT code's and VASP's mean charges of an element differed by 0.01 e in the median, and by about 0.3 e at most, in perchlorates, where our DFT code's match a calculation with all the electrons."}, "notes": ["A Bader charge is not an oxidation state: in a salt it's usually smaller, and in an alloy it also counts how the atoms share the space.", "Our own script averages the atoms' charges, and gives any maximum of the density on a bond between two like atoms of a non-metal or metalloid to those atoms.", "Electrons between the atoms, as in an electride, count as an atom's unless the density has a maximum there.", "The values leave out spin–orbit coupling."], "structure": {"cell": {"a": 17.694, "b": 4.07, "c": 8.128, "beta": 102.88}, "sites": [["Y", "4i", 0.1673, 0, 0.5826], ["Y", "4i", 0.1727, 0, 0.0891], ["Y", "4i", 0.4994, 0, 0.732], ["Sb", "2a", 0, 0, 0], ["As", "4i", 0.3327, 0, 0.6658], ["S", "2c", 0, 0, 0.5], ["S", "4i", 0.3344, 0, 0.1674]], "relaxed_in": "r²SCAN", "starting_structure": "a calculated one from the Alexandria database"}, "values": {"mean_charges_e": {"Y": 1.77, "Sb": -1.78, "As": -1.95, "S": -1.64}, "mean_basin_volumes_Å3": {"Y": 15.8, "Sb": 37.9, "As": 33.0, "S": 29.0}}, "ground_state": {"method": "r²SCAN", "program": "our DFT code", "energy_above_hull_meV_per_atom": 31, "magnetic_order": "none"}, "run_times": {"this_property": ["Our DFT code, r²SCAN single point with Bader charges (12 atoms, 288 k-points): 15 s on 16 vCPUs (AMD EPYC)."]}}